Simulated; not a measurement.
{"formula": "Na2MgPb", "space_group": "P6_3/mmc", "property": "relaxed structure and formation energy", "method": {"name": "r²SCAN", "program": "our DFT code", "known_error": "On alloys and other crystals with few anions or none in our tests, it missed measured formation enthalpies by 0.05 eV per atom and volumes by 1.5% on average. Its competing phases and elements may have used one too. Put on one zero, their energies agreed within 0.13 meV per atom in nine of ten, but about one magnetic run in fifty ended in another state."}, "notes": ["A learned potential took the relaxation's first steps, and DFT finished it. No distortion of lower symmetry was looked for, except any that an order of spins or orbitals brings, so the crystal may be unstable against one.", "The hull is built from a list of measured and predicted phases of these elements, in the same method. Most of those were relaxed by a learned potential and then loosely by DFT, which in a few left the potential's cell as it was.", "Without spin–orbit coupling, which lowers free atoms of Tl, Pb, Bi and Po, the cohesive energy is too high.", "The formation energy is relative to bcc Na, hcp Mg and fcc Pb."], "caution": "Some of these results are doubtful; see the notes after them.", "structure": {"cell": {"a": 5.094, "c": 10.13}, "sites": [["Na", "4f", "1/3", "2/3", 0.5803], ["Mg", "2b", 0, 0, 0.25], ["Pb", "2c", "1/3", "2/3", 0.25]], "relaxed_in": "r²SCAN", "before_relaxation": {"source": "a measured one from the Crystallography Open Database", "space_group": "P6_3/mmc", "cell": {"a": 5.11, "c": 10.171}, "sites": [["Na", "4f", "1/3", "2/3", 0.5808], ["Mg", "2b", 0, 0, 0.25], ["Pb", "2c", "1/3", "2/3", 0.25]]}}, "values": {"formation_energy_eV_per_atom": -0.251, "energy_above_hull_meV_per_atom": 0, "cohesive_energy_eV_per_atom": 1.92, "band_gap_eV": 0.0, "states_at_fermi_level_per_eV_per_atom": 0.016, "unenhanced_sommerfeld_coefficient_mJ_per_K2_per_mol_of_atoms": 0.04, "density_g_per_cm3": 4.05, "volume_Å3_per_atom": 28.46, "magnetic_order": "none", "formation_energy_with_spin_orbit_eV_per_atom": -0.265, "band_gap_with_spin_orbit_eV": 0.0, "states_at_fermi_level_with_spin_orbit_per_eV_per_atom": null, "dimensions_of_bonding": 3, "is_polar": false, "nearest_neighbours_Å": {"Mg–Pb": 2.94, "Na–Pb": 3.35}, "neighbours": {"Na": "4 Pb (1 at 3.35 and 3 at 3.41 Å), 4 Na (3 at 3.36 and 1 at 3.44 Å) and 3 Mg at 3.41 Å", "Mg": "3 Pb at 2.94 Å and 6 Na at 3.41 Å", "Pb": "3 Mg at 2.94 Å and 8 Na (2 at 3.35 and 6 at 3.41 Å)"}, "lowest_mixture_of_other_formulas": [{"formula": "Na2Mg3Pb2", "space_group": "Ibam", "share_of_atoms": 0.557, "formation_energy_eV_per_atom": -0.227, "structure_is_from": "our own calculations"}, {"formula": "Na15Pb4", "space_group": "I-43d", "share_of_atoms": 0.432, "formation_energy_eV_per_atom": -0.214, "structure_is_from": "the Materials Project"}, {"formula": "Mg", "share_of_atoms": 0.011}], "energy_above_that_mixture_meV_per_atom": -32}, "measured": ["Measured at an unlisted temperature: a = 5.110 Å and c = 10.171 Å (Yamada et al., Inorganic Chemistry, 2014; COD 4338303). The relaxed volume is 1.0% smaller. In the measured cell, the relaxed fractional coordinates put every atom within 0.01 Å of its measured place.", "Measured: band gap 0 eV (metallic, no gap).", "Measured: volume 28.75 Å³/atom (293 K, diffraction)."], "notes_on_the_results": {"notes": ["The values with spin–orbit coupling rest on a further run, with no atom moved. All the others leave it out. In our tests on six compounds, our DFT code and VASP differed by 0.01 eV per atom on average in the coupling's effect on the formation energy. The states vary steeply with energy near the Fermi level, so their average can be far from the density at that level itself.", "The states at the Fermi level are averaged over about 0.1 eV. The mesh of k-points doesn't resolve so few, so they and the Sommerfeld coefficient are only rough.", "An estimate puts this formula's other structure higher. It rests on a stored DFT result in our DFT code's r²SCAN+rVV10, shifted by a fit to the scale of our DFT code's r²SCAN. Only the shift depends on a structure that a learned potential relaxed. The nearest is in space group F-43m, and is estimated to lie about 20 meV per atom higher.", "The relaxed crystal is itself among the listed phases, one from the Materials Project, and the Materials Project or the COD lists a sample in its space group.", "No moments survive from a start with parallel spins.", "Any gap is under 0.05 eV, as the valence and conduction bands touch or nearly do.", "With spin–orbit coupling it has no gap, as the valence and conduction bands overlap by at least 0.29 eV. Without it there is none, as they touch.", "Its bands, in r²SCAN, touch or overlap only slightly, and that functional can close a real gap."]}, "run_times": {"relaxation_and_ground_state": ["Our DFT code, r²SCAN single point, 4 runs (8 atoms): from 6 s (196 k-points, light settings) to 9 s (196 k-points, spin-polarised, light settings) on 4 vCPUs (AMD EPYC), summing to 32 s.", "Our DFT code, r²SCAN relaxation (8 atoms, 256 k-points, 4 steps): 11 s on 4 vCPUs (AMD EPYC).", "Our DFT code, r²SCAN single point with band energies, 2 runs (8 atoms, 256 k-points): 5 s (bands at 108 k-points) and 10 s (bands at 273 k-points) on 16 vCPUs (AMD EPYC).", "Our DFT code, r²SCAN single point with band energies, 2 runs (8 atoms, 256 k-points): 7 s (bands at 6 k-points) and 8 s (bands at 9 k-points) on 4 vCPUs (AMD EPYC).", "Our DFT code, r²SCAN single point with density of states (8 atoms, 108 k-points, 864-point k-mesh for the density of states): 10 s on 4 vCPUs (Intel Xeon).", "Our DFT code, r²SCAN+SOC single point with density of states (8 atoms, 108 k-points, 864-point k-mesh for the density of states): 12 s on 16 vCPUs (AMD EPYC).", "Our DFT code, r²SCAN+SOC single point with band energies (8 atoms, 108 k-points, bands at 12 k-points): 6 s on 16 vCPUs (AMD EPYC).", "Together these used 13 vCPU-minutes."]}}